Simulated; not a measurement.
{"formula": "LiCrSnF6", "space_group": "P312", "property": "band gap", "method": {"name": "HSE06, without phonons or spin–orbit coupling, but for the values that name the coupling", "program": "dft", "known_error": "In our tests on 44 magnetic insulators of 3d metals, HSE06 missed the measured gap, mostly an edge of absorption, by 0.7 eV on average, and was usually too wide."}, "notes": ["The least direct gap is taken within one spin.", "HSE06's band edges were sought on its k-mesh, at points where the ground state's bands lie at or near their edges, and where its own levels pointed to a narrower gap. So a place that symmetry doesn't fix is usually taken from those bands, and is only rough.", "Excitations within a partly filled d shell can absorb light far below this gap.", "That is with the moments along c, and is only an estimate, since a magnet's band edges may be other states in the two methods.", "Coordinates of k are in the reciprocal axes of the conventional cell.", "The remaining notes are on the crystal's structure and ground state.", "r²SCAN+U can choose the wrong magnetic order, or give one to a crystal that really has none."], "caution": "The crystal's structure or ground state is in some doubt; see the notes after the results.", "structure": {"cell": {"a": 5.161, "c": 5.166}, "sites": [["Li", "1a", 0, 0, 0], ["Cr", "1c", "1/3", "2/3", 0], ["Sn", "1f", "2/3", "1/3", 0.5], ["F", "6l", 0.0384, 0.3487, 0.7915]], "relaxed_in": "r²SCAN+U (U = 1 eV on Cr)", "starting_structure": "a calculated one from the Alexandria database"}, "values": {"band_gap_eV": 4.26, "gap_type": "indirect", "valence_top_at": "near k = (0.66, −0.33, 0.13)", "conduction_bottom_at": "near k = (0.34, 0.31, 0.36)", "least_direct_gap_eV": 4.68, "least_direct_gap_at": "near k = (0.5, 0, 0.12)", "band_gap_with_spin_orbit_eV": 4.28, "sizes_of_the_largest_moments_within_atomic_spheres_μB": {"Cr": 2.44}}, "ground_state": {"method": "r²SCAN+U", "program": "dft", "energy_above_hull_meV_per_atom": 24, "band_gap_eV": 3.02, "band_gap_with_spin_orbit_eV": 3.04, "magnetic_order": "ferromagnetic", "kind_of_order_is_decided_in_this_method": false}, "notes_on_the_results": {"notes": ["Both edges belong to the majority spin.", "The gap with spin–orbit coupling is HSE06's, plus the 0.02 eV that the coupling adds to the gap in r²SCAN+U on this structure.", "The remaining notes are on the crystal's structure and ground state.", "The magnetic order is undecided, since the lowest states are too close to rank with confidence.", "The gap depends on the order: in r²SCAN+U and on the same k-points, another state, with opposed spins and no net moment, has a gap that is 0.34 eV wider."]}, "run_times": {"this_property": ["HSE06 single point with band energies (9 atoms, 4×4×4 k-mesh, bands at 3 k-points, spin-polarised): 41 s on 16 vCPUs (Intel Xeon)."]}}